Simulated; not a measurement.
{"formula": "Hg2B12H12", "space_group": "P2_1/c", "property": "electric field gradients and quadrupole couplings", "method": {"name": "r²SCAN", "program": "dft", "known_error": "These runs use's own PAW data, which differ from the ground state's."}, "notes": ["The gradients are for atoms at rest. Vzz is the tensor's principal value of largest size. A coupling is the size of eQVzz/h, for the isotope's tabulated quadrupole moment Q (Stone, IAEA, INDC(NDS)-0833, 2021). A site's number counts its element's sites in the structure's order.", "Spin–orbit coupling is left out, which can move the gradients at and beside Hg. In our tests it moved some heavy elements' by next to nothing, and Bi's in Bi₂Se₃ by over half.", "We haven't compared a gradient at Hg with measurement, so the known error doesn't cover it.", "Our tests had no ²H.", "The remaining notes are on the crystal's structure and ground state.", "The gap in r²SCAN is typically 20 to 30% too narrow, by our tests."], "values": {"sites": {"Hg": {"Vzz_1e21_V_per_m2": -56.5, "asymmetry": 0.19, "Vzz_axis": "towards a neighbouring H", "isotope": "201Hg", "quadrupole_coupling_size_MHz": 528, "highest_NQR_line_MHz": 266}, "B1": {"Vzz_1e21_V_per_m2": -0.74, "asymmetry": 0.13, "isotope": "11B", "quadrupole_coupling_size_MHz": 0.73, "highest_NQR_line_MHz": 0.366}, "B2": {"Vzz_1e21_V_per_m2": -1.12, "asymmetry": 0.16, "isotope": "11B", "quadrupole_coupling_size_MHz": 1.1, "highest_NQR_line_MHz": 0.551}, "B3": {"Vzz_1e21_V_per_m2": 0.84, "asymmetry": 0.02, "isotope": "11B", "quadrupole_coupling_size_MHz": 0.826, "highest_NQR_line_MHz": 0.413}, "B4": {"Vzz_1e21_V_per_m2": -0.99, "asymmetry": 0.26, "isotope": "11B", "quadrupole_coupling_size_MHz": 0.97, "highest_NQR_line_MHz": 0.491}, "B5": {"Vzz_1e21_V_per_m2": -1.12, "asymmetry": 0.07, "isotope": "11B", "quadrupole_coupling_size_MHz": 1.1, "highest_NQR_line_MHz": 0.551}, "B6": {"Vzz_1e21_V_per_m2": -1.01, "asymmetry": 0.15, "isotope": "11B", "quadrupole_coupling_size_MHz": 0.994, "highest_NQR_line_MHz": 0.499}, "H1": {"Vzz_1e21_V_per_m2": 1.97, "asymmetry": 0.04, "isotope": "2H", "quadrupole_coupling_size_MHz": 0.136, "highest_NQR_line_MHz": 0.104}, "H2": {"Vzz_1e21_V_per_m2": 1.94, "asymmetry": 0.01, "isotope": "2H", "quadrupole_coupling_size_MHz": 0.134, "highest_NQR_line_MHz": 0.101}, "H3": {"Vzz_1e21_V_per_m2": 1.9, "asymmetry": 0.04, "isotope": "2H", "quadrupole_coupling_size_MHz": 0.131, "highest_NQR_line_MHz": 0.1}, "H4": {"Vzz_1e21_V_per_m2": 1.42, "asymmetry": 0.37, "isotope": "2H", "quadrupole_coupling_size_MHz": 0.098, "highest_NQR_line_MHz": 0.083}, "H5": {"Vzz_1e21_V_per_m2": 1.95, "asymmetry": 0.01, "isotope": "2H", "quadrupole_coupling_size_MHz": 0.135, "highest_NQR_line_MHz": 0.101}, "H6": {"Vzz_1e21_V_per_m2": 1.97, "asymmetry": 0.02, "isotope": "2H", "quadrupole_coupling_size_MHz": 0.136, "highest_NQR_line_MHz": 0.103}}}, "structure": {"cell": {"a": 6.962, "b": 10.193, "c": 9.976, "beta": 128.1}, "sites": [["Hg", "4e", 0.0905, 0.114, 0.0592], ["B", "4e", 0.0916, 0.0782, 0.3984], ["B", "4e", 0.1024, 0.5947, 0.9148], ["B", "4e", 0.1399, 0.1401, 0.5821], ["B", "4e", 0.1606, 0.6357, 0.1126], ["B", "4e", 0.1841, 0.0118, 0.7166], ["B", "4e", 0.3047, 0.0011, 0.5998], ["H", "4e", 0.1614, 0.1381, 0.3325], ["H", "4e", 0.1726, 0.6631, 0.8564], ["H", "4e", 0.2749, 0.7309, 0.1925], ["H", "4e", 0.285, 0.2344, 0.6642], ["H", "4e", 0.316, 0.0221, 0.8676], ["H", "4e", 0.4814, 0.5055, 0.8296]], "relaxed_in": "r²SCAN", "starting_structure": "a guess, made by putting other elements into another crystal's structure, and relaxing or resizing it with learned potentials"}, "ground_state": {"method": "r²SCAN", "program": "dft", "energy_above_hull_meV_per_atom": 0, "magnetic_order": "none"}, "notes_on_the_results": {"notes": ["The remaining notes are on the crystal's structure and ground state.", "The crystal's relaxation began in space group P1 with 52 atoms in the primitive cell, and ended within 0.03 Å of the higher symmetry of space group P2_1/c."]}, "run_times": {"this_property": ["r²SCAN single point with electric field gradients (52 atoms, 72 k-points): 74 s on 4 vCPUs (Intel Xeon)."]}}